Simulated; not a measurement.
{"formula": "InN", "space_group": "F-43m", "property": "surface energy and work function", "of": {"face": "(1 1 1)", "terminations": ["N, with In at 0.72 Å beneath it as cut", "In, with N at 0.72 Å beneath it as cut"]}, "method": {"name": "r²SCAN on a slab", "program": "dft", "known_error": "In our r²SCAN tests, work functions were 0.2 eV too low on average and up to 0.7 (37 faces of 16 crystals), and five elements' mean surface energies within 21% of measurement; compounds' are untested."}, "notes": ["The surface stress is rough: in our test on one face of a metal, it went from 0.8 to 1.9 N/m with the mesh and the thickness.", "The cut breaks 9.2 In–N (2.16 Å) bonds per nm², for the two new faces together.", "The slab's two sides differ, so its energy and stress are their means, and any pair of numbers is in the order of the terminations.", "The slab is bare and stoichiometric. A learned potential (PET-OMat) chose its cut and starting positions, from which r²SCAN relaxed it, with its middle held. A reconstruction may have been missed, and no other thickness was tried."], "caution": "The crystal's structure or ground state is in some doubt; see the notes after the results.", "values": {"mean_surface_energy_J_per_m2": 2.17, "work_function_eV": [6.17, 3.62], "mean_tensile_surface_stress_averaged_over_directions_N_per_m": -1.1, "outer_atoms_move_out_from_slab_middle_A": [{"N": -0.25}, {"In": 0.01}]}, "structure": {"cell": {"a": 4.999}, "sites": [["In", "4a", 0, 0, 0], ["N", "4c", 0.25, 0.25, 0.25]], "relaxed_in": "r²SCAN", "starting_structure": "a calculated one from the Open Quantum Materials Database", "slab": {"atoms": 10, "thickness_A": 14.4, "surface_cell": {"a": 3.53, "b": 3.53, "gamma": 120.0}}}, "ground_state": {"method": "r²SCAN", "program": "dft", "energy_above_hull_meV_per_atom": 13, "magnetic_order": "none"}, "notes_on_the_results": {"notes": ["The remaining notes are on the crystal's structure and ground state.", "The crystal lies 13 meV per atom above another structure of this formula, a measured one (COD 1010169) in space group P6_3mc.", "The ground state's bands, in r²SCAN, touch or overlap only slightly, and that functional can close a real gap."]}, "run_times": {"this_property": ["The learned potential PET-OMat, first guess at the structure, which DFT may not use (2 atoms): 9 s on 4 vCPUs (AMD EPYC).", "The learned potential PET-OMat, screening and relaxations of candidate slabs, 3 runs (at most 112 atoms): from 37 s (1 face) to 83 s (7 faces) on 16 vCPUs (AMD EPYC), summing to 2.8 min.", "r²SCAN relaxation in a fixed cell, 3 runs (cell with vacuum): from 9 s (10 atoms, 121 k-points, 4 steps) to 21 s (18 atoms, 88 k-points, 4 steps) on 16 vCPUs (AMD EPYC), summing to 48 s.", "r²SCAN single point, 2 runs (cell with vacuum): 15 s (24 atoms, 121 k-points) and 24 s (18 atoms, 176 k-points) on 16 vCPUs (AMD EPYC).", "r²SCAN single point, 4 runs: from 17 s (10 atoms, 256 k-points, cell with vacuum) to 56 s (2 atoms, 6,512 k-points) on 4 vCPUs (AMD EPYC), summing to 2.1 min.", "r²SCAN single point with band energies (18 atoms, 176 k-points, bands at 37 k-points, cell with vacuum): 36 s on 16 vCPUs (AMD EPYC).", "Together these used 86 vCPU-minutes.", "These runs were for 3 cuts of its faces together."]}}